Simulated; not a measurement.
{"material": "Ir(001) on Ti-ended TiB₂(0001) (aluminium diboride structure)", "family": "metal films on borides", "design": {"metal": "Ir(001)", "substrate": "TiB2(0001):Ti"}, "interface": "Ir(001) on Ti-ended TiB₂(0001) (aluminium diboride structure)", "metal_structure": "fcc", "model": "A clean film on a clean face, at 0 K. It is strained to a common cell with at least six of its atoms to a layer, and never to a smaller one or a multiple of that, even where the two lattices match, so it usually meets the face at many different sites. The work of adhesion is the work to part them, or twice the metal's surface energy if that is less. The contact angle follows from it by the Young–Dupré equation.", "method": "r²SCAN+rVV10 with PAW at 450 eV, in the DFT code. The learned potential PET-MAD searched for the face's reconstruction and the film's placing, and DFT relaxed the lowest that it found, with the ceramic's lower half held and the film's outer layers rigid. There is no dipole correction. Each material's crystal and surface energy, and an insulator's band edges, were calculated once beforehand, and aren't among this design's timed runs.", "check_against_measurements": {"summary": "The work of adhesion was compared with published wetting, mostly read at second hand (Samsonov 1973, Passerone 2006 and 2007, and others). Nearly all is of liquid drops, whose works were divided by 0.78, the median ratio of the liquids' measured tensions to the calculated surface energies. On 18 pairs, changes were 1.21 J/m² off, against 1.36 for predicting none. All 18 were calculated to wet fully, though 13 were measured at over 90°, perhaps on oxidised faces. Each value is then twice the metal's surface energy, whatever the substrate. With one disputed pair, Cu on TiB₂, the method is no better than predicting no change. The height is unchecked. Those pairs are all on TiB₂, ZrB₂ and HfB₂, so the other borides are unchecked, as are films of Sb, Bi and compounds.", "properties": {"work of adhesion": {"bar": "missed, with an error in a change of 1.21 J/m² where at most 0.45 was allowed, and 55% of signs right where 80% were needed", "least_change_taken_as_resolved": "1.3 J/m²"}}}, "work_of_adhesion_J_per_m2": 7.11, "work_to_part_J_per_m2": 7.39, "work_to_part_before_sides_relax_J_per_m2": 7.52, "work_to_part_by_PET_MAD_J_per_m2": 6.71, "contact_angle_degrees": 0, "metal_surface_energy_J_per_m2": 3.55, "ceramic_surface_energy_mean_of_both_faces_J_per_m2": 4.68, "first_layer_above_highest_ceramic_atom_angstrom": 2.08, "first_layer_to_nearest_ceramic_atom": {"Ir–Ti": {"least_angstrom": 2.54, "mean_angstrom": 2.56}, "Ir–B": {"least_angstrom": 3.73, "mean_angstrom": 3.76}}, "area_angstrom2": 71.2, "film_principal_strains": [0.0033, -0.0346], "angle_as_laid_between_film_shortest_in_plane_bond_and_face_shortest_repeat_degrees": 0.0, "k_mesh": [5, 2, 1], "structure_relaxed_by_PET_MAD": {"cell_angstrom": [[4.534, 2.618, 0.0], [-9.068, 10.47, 0.0], [0.0, 0.0, 26.889]], "elements": ["Ti", "Ti", "Ti", "Ti", "Ti", "Ti", "Ti", "Ti", "Ti", "B", "B", "B", "B", "B", "B", "B", "B", "B", "B", "B", "B", "B", "B", "B", "B", "B", "B", "Ti", "Ti", "Ti", "Ti", "Ti", "Ti", "Ti", "Ti", "Ti", "B", "B", "B", "B", "B", "B", "B", "B", "B", "B", "B", "B", "B", "B", "B", "B", "B", "B", "Ti", "Ti", "Ti", "Ti", "Ti", "Ti", "Ti", "Ti", "Ti", "B", "B", "B", "B", "B", "B", "B", "B", "B", "B", "B", "B", "B", "B", "B", "B", "B", "B", "Ir", "Ir", "Ir", "Ir", "Ir", "Ir", "Ir", "Ir", "Ir", "Ir", "Ir", "Ir", "Ir", "Ir", "Ir", "Ir", "Ir", "Ir", "Ir", "Ir", "Ir", "Ir", "Ir", "Ir", "Ir", "Ir", "Ir", "Ir", "Ir", "Ir", "Ir", "Ir", "Ir", "Ir", "Ir", "Ir", "Ir", "Ir", "Ir", "Ir"], "positions_angstrom": [[-6.021, 10.432, 13.462], [-4.51, 7.815, 13.493], [-3.043, 10.511, 13.492], [-3.01, 5.217, 13.519], [-1.532, 7.893, 13.462], [-1.508, 2.618, 13.531], [-0.006, 5.25, 13.441], [-9.076, 10.49, 13.518], [1.521, 2.604, 13.44], [-6.042, 8.721, 11.875], [-4.53, 6.107, 11.872], [-3.025, 8.732, 11.874], [-3.019, 3.492, 11.872], [-1.515, 6.112, 11.882], [3.026, 3.494, 11.872], [-0.003, 3.489, 11.886], [-4.533, 11.348, 11.871], [1.512, 0.868, 11.882], [-4.53, 9.593, 11.875], [-3.022, 6.977, 11.872], [-6.048, 6.986, 11.875], [-1.514, 4.361, 11.873], [-0.0, 6.986, 11.883], [-0.004, 1.744, 11.872], [1.514, 4.365, 11.887], [-7.56, 9.6, 11.872], [3.027, 1.742, 11.882], [-6.044, 10.47, 10.262], [-4.533, 7.852, 10.261], [-3.023, 10.473, 10.261], [-3.022, 5.235, 10.261], [-1.512, 7.855, 10.263], [-1.511, 2.618, 10.261], [-0.0, 5.236, 10.265], [-0.0, 0.002, 10.261], [1.512, 2.618, 10.265], [-6.045, 8.725, 8.652], [-4.534, 6.108, 8.652], [-3.022, 8.725, 8.652], [-3.022, 3.49, 8.652], [-1.511, 6.108, 8.652], [3.022, 3.49, 8.652], [0.0, 3.49, 8.652], [-4.534, 11.343, 8.652], [1.511, 0.872, 8.652], [-4.534, 9.598, 8.652], [-3.022, 6.98, 8.652], [-6.045, 6.98, 8.652], [-1.511, 4.363, 8.652], [0.0, 6.98, 8.652], [0.0, 1.745, 8.652], [1.511, 4.363, 8.652], [-7.556, 9.598, 8.652], [3.023, 1.745, 8.652], [-6.045, 10.47, 6.996], [-4.534, 7.853, 6.996], [-3.022, 10.47, 6.996], [-3.022, 5.235, 6.996], [-1.511, 7.853, 6.996], [-1.511, 2.618, 6.996], [0.0, 5.235, 6.996], [0.0, 0.0, 6.996], [1.511, 2.618, 6.996], [-6.045, 8.725, 5.5], [-4.534, 6.108, 5.5], [-3.022, 8.725, 5.5], [-3.022, 3.49, 5.5], [-1.511, 6.108, 5.5], [3.022, 3.49, 5.5], [0.0, 3.49, 5.5], [-4.534, 11.343, 5.5], [1.511, 0.872, 5.5], [-4.534, 9.598, 5.5], [-3.022, 6.98, 5.5], [-6.045, 6.98, 5.5], [-1.511, 4.363, 5.5], [0.0, 6.98, 5.5], [0.0, 1.745, 5.5], [1.511, 4.363, 5.5], [-7.556, 9.598, 5.5], [3.023, 1.745, 5.5], [-2.427, 6.807, 15.589], [-3.776, 9.17, 15.592], [-5.126, 11.534, 15.588], [-6.48, 13.892, 15.582], [-7.839, 16.245, 15.582], [-0.137, 8.126, 15.588], [-1.508, 10.478, 15.592], [-7.414, 10.211, 15.589], [-8.78, 12.564, 15.584], [-10.14, 14.918, 15.585], [-2.86, 4.96, 17.547], [-4.212, 7.301, 17.531], [-5.571, 9.654, 17.513], [-6.938, 12.022, 17.498], [-8.312, 14.401, 17.491], [-0.619, 6.31, 17.498], [-1.986, 8.68, 17.513], [-3.345, 11.036, 17.53], [-4.697, 13.378, 17.546], [-6.046, 15.713, 17.552], [-2.418, 6.812, 19.472], [-3.778, 9.168, 19.472], [-5.138, 11.524, 19.472], [-6.498, 13.879, 19.472], [-7.859, 16.235, 19.472], [-0.151, 8.121, 19.472], [-1.511, 10.477, 19.472], [-7.405, 10.215, 19.472], [-8.765, 12.571, 19.472], [-10.126, 14.926, 19.472], [-2.871, 4.98, 21.389], [-4.232, 7.336, 21.389], [-5.592, 9.691, 21.389], [-6.952, 12.047, 21.389], [-8.312, 14.403, 21.389], [-0.604, 6.288, 21.389], [-1.965, 8.644, 21.389], [-3.325, 11.0, 21.389], [-4.685, 13.356, 21.389], [-6.045, 15.712, 21.389]]}, "structure_relaxed_by_DFT": {"cell_angstrom": [[4.534, 2.618, 0.0], [-9.068, 10.47, 0.0], [0.0, 0.0, 26.889]], "elements": ["Ti", "Ti", "Ti", "Ti", "Ti", "Ti", "Ti", "Ti", "Ti", "B", "B", "B", "B", "B", "B", "B", "B", "B", "B", "B", "B", "B", "B", "B", "B", "B", "B", "Ti", "Ti", "Ti", "Ti", "Ti", "Ti", "Ti", "Ti", "Ti", "B", "B", "B", "B", "B", "B", "B", "B", "B", "B", "B", "B", "B", "B", "B", "B", "B", "B", "Ti", "Ti", "Ti", "Ti", "Ti", "Ti", "Ti", "Ti", "Ti", "B", "B", "B", "B", "B", "B", "B", "B", "B", "B", "B", "B", "B", "B", "B", "B", "B", "B", "Ir", "Ir", "Ir", "Ir", "Ir", "Ir", "Ir", "Ir", "Ir", "Ir", "Ir", "Ir", "Ir", "Ir", "Ir", "Ir", "Ir", "Ir", "Ir", "Ir", "Ir", "Ir", "Ir", "Ir", "Ir", "Ir", "Ir", "Ir", "Ir", "Ir", "Ir", "Ir", "Ir", "Ir", "Ir", "Ir", "Ir", "Ir", "Ir", "Ir"], "positions_angstrom": [[-6.018, 10.424, 13.443], [-4.51, 7.811, 13.471], [-3.047, 10.512, 13.47], [-3.009, 5.213, 13.5], [-1.538, 7.899, 13.443], [-1.511, 2.618, 13.513], [-0.012, 5.256, 13.427], [-9.081, 10.494, 13.499], [1.525, 2.595, 13.427], [-6.042, 8.718, 11.877], [-4.53, 6.106, 11.878], [-3.028, 8.731, 11.877], [-3.018, 3.492, 11.883], [-1.518, 6.113, 11.884], [3.027, 3.493, 11.883], [-0.003, 3.488, 11.889], [-4.534, 11.347, 11.878], [1.512, 0.863, 11.883], [-4.528, 9.592, 11.877], [-3.022, 6.977, 11.878], [-6.047, 6.988, 11.877], [-1.515, 4.36, 11.883], [-0.0, 6.989, 11.883], [-0.004, 1.743, 11.883], [1.516, 4.365, 11.889], [-7.559, 9.6, 11.878], [3.03, 1.74, 11.883], [-6.044, 10.468, 10.269], [-4.532, 7.85, 10.266], [-3.024, 10.473, 10.266], [-3.022, 5.234, 10.266], [-1.512, 7.855, 10.269], [-1.511, 2.618, 10.267], [-0.0, 5.236, 10.275], [-0.001, 0.002, 10.266], [1.512, 2.617, 10.275], [-6.045, 8.725, 8.652], [-4.534, 6.108, 8.652], [-3.022, 8.725, 8.652], [-3.022, 3.49, 8.652], [-1.511, 6.108, 8.652], [3.022, 3.49, 8.652], [0.0, 3.49, 8.652], [-4.534, 11.343, 8.652], [1.511, 0.872, 8.652], [-4.534, 9.598, 8.652], [-3.022, 6.98, 8.652], [-6.045, 6.98, 8.652], [-1.511, 4.363, 8.652], [0.0, 6.98, 8.652], [0.0, 1.745, 8.652], [1.511, 4.363, 8.652], [-7.556, 9.598, 8.652], [3.023, 1.745, 8.652], [-6.045, 10.47, 6.996], [-4.534, 7.853, 6.996], [-3.022, 10.47, 6.996], [-3.022, 5.235, 6.996], [-1.511, 7.853, 6.996], [-1.511, 2.618, 6.996], [0.0, 5.235, 6.996], [0.0, 0.0, 6.996], [1.511, 2.618, 6.996], [-6.045, 8.725, 5.5], [-4.534, 6.108, 5.5], [-3.022, 8.725, 5.5], [-3.022, 3.49, 5.5], [-1.511, 6.108, 5.5], [3.022, 3.49, 5.5], [0.0, 3.49, 5.5], [-4.534, 11.343, 5.5], [1.511, 0.872, 5.5], [-4.534, 9.598, 5.5], [-3.022, 6.98, 5.5], [-6.045, 6.98, 5.5], [-1.511, 4.363, 5.5], [0.0, 6.98, 5.5], [0.0, 1.745, 5.5], [1.511, 4.363, 5.5], [-7.556, 9.598, 5.5], [3.023, 1.745, 5.5], [-2.417, 6.801, 15.588], [-3.779, 9.167, 15.586], [-5.141, 11.534, 15.588], [-6.497, 13.89, 15.589], [-7.85, 16.235, 15.589], [-0.144, 8.116, 15.588], [-1.512, 10.476, 15.587], [-7.414, 10.22, 15.588], [-8.776, 12.571, 15.589], [-10.13, 14.915, 15.589], [-2.862, 4.961, 17.537], [-4.215, 7.306, 17.522], [-5.575, 9.662, 17.514], [-6.942, 12.028, 17.514], [-8.312, 14.403, 17.514], [-0.616, 6.307, 17.513], [-1.982, 8.674, 17.514], [-3.342, 11.03, 17.522], [-4.696, 13.375, 17.537], [-6.046, 15.712, 17.546], [-2.419, 6.812, 19.469], [-3.779, 9.168, 19.469], [-5.139, 11.524, 19.469], [-6.499, 13.879, 19.469], [-7.859, 16.235, 19.469], [-0.152, 8.121, 19.469], [-1.512, 10.477, 19.469], [-7.406, 10.215, 19.469], [-8.766, 12.571, 19.469], [-10.126, 14.926, 19.469], [-2.872, 4.98, 21.387], [-4.232, 7.336, 21.387], [-5.592, 9.691, 21.387], [-6.952, 12.047, 21.387], [-8.313, 14.403, 21.387], [-0.605, 6.288, 21.387], [-1.965, 8.644, 21.387], [-3.325, 11.0, 21.387], [-4.686, 13.356, 21.387], [-6.046, 15.712, 21.387]]}, "work_of_adhesion_is_capped": "The calculated work to part is larger than the metal's own work of cohesion, so the work of adhesion is the latter. The work to part is the interface's, and a margin of under about 0.1 J/m² doesn't settle which would break first.", "run_times": ["search of a film's placings with PET-MAD (121 atoms): 46 s on 16 vCPUs (Intel Xeon).", "r²SCAN+rVV10 relaxation of a slab, 5 runs (40 to 121 atoms): 60 to 201 s each on 16 vCPUs (AMD EPYC)."]}